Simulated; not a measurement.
{"formula": "CaBi2B4O10", "space_group": "P-1", "property": "Seebeck coefficient against doping and temperature", "of": {"carriers": "holes"}, "method": {"name": "Boltzmann equation at a constant relaxation time, on HSE06's bands with spin–orbit coupling, as our own script fitted them to its levels and r²SCAN's", "program": "The DFT code and BoltzTraP2 26.3.1", "known_error": "In our only tests with gaps over 1 eV in r²SCAN, on three oxides and TiCoSb, whose gaps reach 2.2 eV, it fell short of all 14 measured coefficients, typically by a third. Our checks add no k-points between the lines that a note describes, so a value can occasionally be off by several times what they show, above all where many bands cross near an edge, as in a supercell."}, "notes": ["Each mass is that of one parabolic band with as many holes and the same conductivity or Seebeck coefficient.", "The values without an axis are for grains of all orientations side by side. In so low a symmetry the axes are the conductivity's principal ones, which are found anew at each doping and temperature.", "While one sign of carrier conducts, the coefficient depends on how the relaxation time changes with energy, and not on its length. The second set of values has scattering in proportion to the density of states, which in doped crystals missed measurements by more, nearly always falling short, and sometimes had the wrong sign.", "The highest power factor is sought among the dopings of 10¹⁷ to 10²¹ per cm³ that give the coefficient the carriers' own sign, and leave the Fermi level within 0.5 eV of the gap.", "Doping only moves the Fermi level in the static crystal's bands, which is crude at 10²¹ per cm³. Phonon drag and polarons are left out, and whether the crystal can be so doped or so heated isn't calculated.", "The remaining notes are on the crystal's structure and ground state.", "With spin–orbit coupling a gap in r²SCAN is usually too narrow, so it needn't be nearer the real one than the gap without."], "structure": {"cell": {"a": 6.651, "b": 6.867, "c": 9.566, "alpha": 93.68, "beta": 108.69, "gamma": 100.78}, "sites": [["Ca", "2i", 0.0331, 0.3754, 0.1727], ["Bi", "2i", 0.2613, 0.8694, 0.3286], ["Bi", "2i", 0.3059, 0.4689, 0.6002], ["B", "2i", 0.1473, 0.8826, 0.6331], ["B", "2i", 0.204, 0.1786, 0.8309], ["B", "2i", 0.3891, 0.6998, 0.0627], ["B", "2i", 0.4063, 0.2561, 0.1055], ["O", "2i", 0.0652, 0.3056, 0.7518], ["O", "2i", 0.0728, 0.6775, 0.6074], ["O", "2i", 0.1112, 0.9684, 0.7577], ["O", "2i", 0.1967, 0.6522, 0.0814], ["O", "2i", 0.2181, 0.1856, 0.989], ["O", "2i", 0.2453, 0.988, 0.5479], ["O", "2i", 0.3524, 0.6112, 0.4114], ["O", "2i", 0.3945, 0.6946, 0.918], ["O", "2i", 0.4044, 0.2911, 0.2456], ["O", "2i", 0.4214, 0.2443, 0.8199]], "relaxed_in": "r²SCAN", "starting_structure": "a guess, made by putting other elements into another crystal's structure, and relaxing or resizing it with learned potentials"}, "values": {"net_doping_per_cm3": [1e+18, 1e+19, 1e+20, 1e+21], "seebeck_coefficient_microvolt_per_K": {"300 K": [698, 500, 302, 106], "600 K": [734, 536, 337, 130], "900 K": [752, 554, 354, 149]}, "seebeck_coefficient_with_scattering_by_density_of_states_microvolt_per_K": {"300 K": [661, 463, 269, 100], "600 K": [738, 540, 342, 149], "900 K": [772, 573, 375, 178]}, "seebeck_coefficient_by_axis_microvolt_per_K": {"best conducting": {"300 K": [698, 500, 302, 104], "600 K": [729, 530, 331, 121], "900 K": [742, 544, 344, 136]}, "second": {"300 K": [692, 493, 295, 97], "600 K": [727, 528, 329, 157], "900 K": [778, 580, 381, 179]}, "third": {"300 K": [706, 508, 312, 126], "600 K": [756, 558, 359, 121], "900 K": [746, 548, 348, 143]}}, "conductivity_over_relaxation_time_1e18_per_ohm_m_s": {"300 K": [0.0083, 0.083, 0.81, 6.8], "600 K": [0.0058, 0.058, 0.57, 4.9], "900 K": [0.0044, 0.044, 0.44, 3.8]}, "conductivity_over_relaxation_time_by_axis_1e18_per_ohm_m_s": {"best conducting": {"300 K": [0.014, 0.14, 1.4, 11], "600 K": [0.0094, 0.094, 0.93, 7.8], "900 K": [0.007, 0.07, 0.69, 5.8]}, "second": {"300 K": [0.0062, 0.062, 0.61, 4.8], "600 K": [0.0041, 0.041, 0.4, 3.5], "900 K": [0.0033, 0.033, 0.33, 3.1]}, "third": {"300 K": [0.0049, 0.049, 0.48, 4.2], "600 K": [0.0039, 0.039, 0.38, 3.3], "900 K": [0.003, 0.03, 0.3, 2.5]}}, "fermi_level_below_the_valence_band_top_eV": {"300 K": [-0.15, -0.09, -0.03, 0.05], "600 K": [-0.36, -0.24, -0.12, 0.02], "900 K": [-0.57, -0.39, -0.21, -0.01]}, "conductivity_mass_in_electron_masses": {"300 K": [3.4, 3.4, 3.5, 4.1], "600 K": [4.9, 4.9, 5.0, 5.8], "900 K": [6.4, 6.4, 6.5, 7.5]}, "seebeck_mass_in_electron_masses": {"300 K": [4.9, 4.9, 4.8, 3.9], "600 K": [3.2, 3.2, 3.2, 2.5], "900 K": [2.5, 2.5, 2.4, 2.0]}, "highest_power_factor_over_relaxation_time_1e10_W_per_m_K2_s": {"300 K": 10, "600 K": 10, "900 K": 9.3}, "doping_at_that_power_factor_per_cm3": {"300 K": 4e+20, "600 K": 5e+20, "900 K": 6e+20}, "seebeck_coefficient_at_that_power_factor_microvolt_per_K": {"300 K": 185, "600 K": 198, "900 K": 198}, "gap_of_these_bands_eV": 4.22}, "ground_state": {"method": "r²SCAN", "program": "dft", "energy_above_hull_meV_per_atom": 0, "magnetic_order": "none"}, "notes_on_the_results": {"notes": ["The bands are r²SCAN's, corrected by a fit to HSE06's own levels at 37 k-points. Near the edges the fit misses a point that is left out of it by about 2 meV, on average.", "The bands have a gap of 4.22 eV, against a gap of 3.47 eV in r²SCAN with spin–orbit coupling.", "Within 0.3 eV of their top, the valence bands have maxima at a point near k = (0.38, 0.35, −0.1) (2 valleys), at Γ (one valley, 0.01 eV lower) and at a point near k = (−0.2, 0.07, 0.58) (2 valleys, 0.26 eV lower). Here k is in the reciprocal axes of the conventional cell. Valleys with a barrier of under 15 meV between them count as one. Where two bands cross, the interpolation can make the crossing look like a valley.", "The sums count the calculated bands' states within 1.2 eV of the band edges, with BoltzTraP2's limit on the Fermi function's argument (fd._FD_XMAX) set to 60. For the second set, our script finds the mean squared velocity at each energy in bins of 0.005 meV, on up to eight randomly shifted k-meshes.", "BoltzTraP2 interpolated the bands from 587 k-points that symmetry leaves distinct, and misses further points near the edges by about 1 meV. The crystal's lattice planes lie up to 9.0 Å apart, so each k-point near a band edge was put on a line of 16 across the zone, at right angles to those planes. As a check, the sums were repeated with lines of half as many, and with a Fourier series that is smoother from one line to the next, each time with other random shifts. That changes the given tables of Seebeck coefficients and conductivities by 1% or less, with a coefficient's size taken as at least 86 μV/K and at most 500.", "The remaining notes are on the crystal's structure and ground state.", "Without spin–orbit coupling, a wide gap in r²SCAN of an oxide of Bi is typically within about 10% of the measured edge of absorption."]}, "run_times": {"this_property": ["r²SCAN+SOC single point with band energies, 6 runs (34 atoms, 24 k-points): from 18 s (bands at 7 k-points) to 92 s (bands at 47 k-points) on 16 vCPUs, summing to 6.3 min.", "Gaussian-process model of a hybrid's correction to the bands, 3 runs: 1 to 2 s each on 4 vCPUs (AMD EPYC), summing to 4 s.", "HSE06+SOC single point with band energies, 5 runs (34 atoms, 12 k-points, bands at 6 k-points, light settings): 2.1 to 3.1 min each on 32 vCPUs (Intel Xeon), summing to 13 min.", "r²SCAN+SOC single point with band energies, 6 runs (34 atoms, 24 k-points): from 1.7 min (bands at 70 k-points) to 3.0 min (bands at 69 k-points) on 16 vCPUs (Intel Xeon), summing to 15 min.", "BoltzTraP2, band interpolation and Boltzmann transport, 3 runs (34 atoms, 10 bands): from 8 s (295 irreducible k-points) to 13 s (587 irreducible k-points) on 4 vCPUs (AMD EPYC), summing to 33 s.", "BoltzTraP2, band interpolation and search for valleys (34 atoms, 10 bands, 175 irreducible k-points): 2 s on 4 vCPUs (AMD EPYC).", "Together these used 12 vCPU-hours."]}}